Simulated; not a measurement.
{"formula": "RbCuCoCl4", "space_group": "P2_1/m", "property": "band gap", "method": {"name": "HSE06, without phonons or spin–orbit coupling", "program": "dft", "known_error": "In our tests on 44 magnetic insulators of 3d metals, HSE06 missed the measured gap, mostly an edge of absorption, by 0.7 eV on average, and was usually too wide."}, "notes": ["HSE06's band edges were sought on its k-mesh, at points where the ground state's bands lie at or near their edges, and where its own levels pointed to a narrower gap. So a place that symmetry doesn't fix is usually taken from those bands, and is only rough.", "Excitations within a partly filled d shell can absorb light far below this gap.", "Coordinates of k are in the reciprocal axes of the conventional cell.", "The remaining notes are on the crystal's structure and ground state.", "r²SCAN binds monovalent Cu in halides too weakly against divalent Cu and the metal, by 0.3 to 0.5 eV for each Cu atom in our tests against measurement. So it makes the real CuCl, CuBr and CuI unstable, and halides with less Cu too stable.", "r²SCAN+U+rVV10 can choose the wrong magnetic order, or give one to a crystal that really has none."], "structure": {"cell": {"a": 5.787, "b": 7.025, "c": 8.869, "beta": 106.65}, "sites": [["Rb", "2e", 0.2333, 0.25, 0.405], ["Cu", "2e", 0.6619, 0.25, 0.8492], ["Co", "2e", 0.1642, 0.25, 0.8194], ["Cl", "2e", 0.0189, 0.25, 1.0305], ["Cl", "2e", 0.8218, 0.25, 0.6072], ["Cl", "4f", 0.3921, -0.0002, 0.7792]], "relaxed_in": "r²SCAN+U+rVV10 (U = 2.3 eV on Co)", "starting_structure": "a calculated one from the Alexandria database"}, "values": {"band_gap_eV": 3.3, "gap_type": "indirect", "valence_top_at": "zone-boundary point k = (0.5, 0, 0)", "conduction_bottom_at": "near k = (0.17, 0, −0.3)", "least_direct_gap_eV": 3.34, "least_direct_gap_at": "zone-boundary point k = (0.5, 0, 0)", "sizes_of_the_largest_moments_within_atomic_spheres_μB": {"Co": 2.57}}, "ground_state": {"method": "r²SCAN+U+rVV10", "program": "dft", "energy_above_hull_meV_per_atom": 62, "band_gap_eV": 1.74, "magnetic_order": "antiferromagnetic"}, "run_times": {"this_property": ["HSE06 single point with band energies (14 atoms, 24 k-points, bands at 5 k-points, spin-polarised): 2.1 min on 16 vCPUs (Intel Xeon)."]}}